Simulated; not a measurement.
{"reaction": "[Ge(C₂H₃O₂)(OH)₄]⁻ + C₂H₄O₂ ⇌ [Ge(C₂H₃O₂)₂(OH)₃]⁻ + H₂O", "what": "Exchange of hydroxide, oxide or water for C₂H₄O₂, to give Ge(IV) with 2 × acetate, at a net charge of −1", "ligand": {"name": "acetate", "as_a_neutral_molecule": "C₂H₄O₂", "SMILES_without_its_movable_protons,_and_with_its_donors_numbered": "[O-:1]C(C)=[O:2]"}, "about": "An equilibrium in water at 25 °C and infinite dilution, of the sort that decides what wet etches, cleans and polishes dissolve and keep in solution. A complex here has one central atom, and is given in its lowest form found, with whatever number of bound waters that has. Ions and ligands are crossed to fill series, so many of these species would really precipitate, polymerise or react further, or form too slowly to be seen, and none of that is considered.", "series": ["Exchange of hydroxide, oxide or water for C₂H₄O₂, to give M(IV) with 2 × acetate, at a net charge of −1", "Exchange of hydroxide, oxide or water for L, with a charge of 0, to give Ge(IV) with 2 × L, at a net charge of −1", "Exchange of hydroxide, oxide or water for C₂H₄O₂, to give Ge(IV) with n × acetate, at a net charge of −1", "Exchange of hydroxide, oxide or water for C₂H₄O₂, to give Ge(IV) with 2 × acetate, at a net charge of q"], "method": {"solvent": "There are two models of the water, both inside a continuum. The fuller one gives each solute 12 explicit outer waters, beyond any that are bound to its centre. The other has no outer waters. The continuum has no hydrogen bonds, and hydrates small or highly charged ions too weakly, so without outer waters a reaction that neutralises charge is often too favourable by many powers of ten.", "structures": "The learned potential OrbMol-v2, with a cheap continuum and corrections from DFT, searched the number of bound waters, the donors, the protons' places, the shape and the conformation. The lowest forms were then relaxed in B3LYP-D4 by PySCF, in C-PCM water with SMD's radii, with def2-SVP on H to F, def2-TZVP on heavier atoms (less the main groups' f functions), and diffuse functions on N, chalcogens and halogens. They were ranked by their free energy in ωB97M-V, the main method, less 8 kJ/mol for each bound water, which is our estimate of its gain from outer waters. The lowest was given outer waters, as were any close second and any likely form with one or two more bound waters, which may last only among outer ones. The lowest of those was then taken, by that method and the potential's vibrations, or by DFT's own where those were in doubt. It's used in every method. The model with no outer waters uses the form from which that cluster was begun, which needn't be its own lowest. Except under its clusters, a species is described below as it is with no outer waters.", "outer_waters": "The learned potential searched about 250 arrangements of the outer waters on that form, and B3LYP-D4 relaxed the whole of the likeliest cluster in which the solute keeps its protons and ligands. Its vibrations are from one-sided differences of DFT's forces, less the potential's estimate of their anharmonic error. A solute X has the chemical potential of X(H₂O)₁₂, less that of (H₂O)₁₂ at a twelfth of the liquid's concentration. One minimum so stands for the liquid's many arrangements. Bound waters may come off as it relaxes, which leaves more than 12 outer ones, and those further ones are subtracted at water's own chemical potential. The solute's conformation isn't searched again among the waters, so it may keep an inner hydrogen bond that they would really open. A free ligand, or an ion with only water's ligands, usually has the mean of two or three independent searches. Any CCSD(T) value with outer waters is ωB97M-V's, plus what CCSD(T) changes in the reaction without them, in which each proton is for this counted as H₃O⁺ less H₂O. There is none if a species has another form among the waters.", "free_energies": "All methods share the terms for nuclear motion: a rigid rotor with B3LYP-D4's unscaled harmonic vibrations, from differences of its forces, with Grimme's free-rotor entropy for modes under about 100 cm⁻¹. Small imaginary wavenumbers, which waters' nearly free turns often give, count as real. The terms include the spin's multiplicity and the symmetry number, which for a complex and its clusters is that of its donors on the nearest ideal polyhedron, halved if it's chiral and its ligand isn't. A linear complex has the whole molecule's, if that is larger. Other forms, conformers and orbital degeneracy aren't counted. Solutes are at 1 mol/L, and water is the pure liquid.", "energies": "Final energies are single points by PySCF, in the def2-TZVPD basis with density fitting, in SMD's continuum of water at 25 °C, with SMD18's radii for Br and I and at least 2 Å for each metal. Elements past Kr have def2's scalar-relativistic core potentials, and there is no other relativity, no spin–orbit coupling and no counterpoise correction. The second continuum is C-PCM, with 1.2 times the van der Waals radii (1.32 Å for H, and at least 2.4 Å for metals) and no surface tensions. The values in a vacuum are on the same structures. There most ions with two or more negative charges don't bind their last electrons, which only the basis holds in. CCSD(T) is a composite estimate of its basis limit in a vacuum, with ωB97M-V's solvation energy added: Hartree–Fock in quadruple zeta, MP2's correlation extrapolated from triple and quadruple zeta (both by PySCF), and Psi4's DLPNO-CCSD(T) less its local MP2 in triple zeta, with its normal cut-offs, but for a tight one on pairs and looser ones on triples. The bases are jun-cc-pV(n+d)Z for H, B to F and Al to Cl, cc-pwCVnZ for the d block, and aug-cc-pwCVnZ less its highest diffuse shell for the heavier p block, with core potentials from Cu on. The d block's outer cores and the heavier p block's d shells are correlated, and other cores are frozen. On 14 small reactions of ours, the local approximation was 0.014 eV (0.6% of their mean size) from canonical CCSD(T) on average, and at most 0.04 eV (3%), and bound every complex a little too weakly.", "water": "With outer waters, a water molecule's chemical potential is the step from (H₂O)₁₂ to (H₂O)₁₃, by the means of about 16 searches of each. Without them, it's that of one molecule in the continuum, at 55.34 mol/L.", "properties": "Charges, spins and Wiberg's bond orders are of ωB97M-V's orbitals in SMD, in intrinsic atomic orbitals that are built on the free atoms' Hartree–Fock orbitals. The frontier levels are that calculation's too, where the lowest empty one is often a diffuse state, and the dipole is about the centre of mass.", "tests": "Of 464 species that were searched again with twice the starts, 13 came out over 14 kJ/mol lower with outer waters, which is 2.5 powers of ten in a constant, and 13 as much higher. The largest fall was 25 kJ/mol. Of 925 searches of outer waters on ions that had several, 1 ended over 25 kJ/mol above their middle one, or the lower of two. Such a stray is left out, but wouldn't be noticed in a complex with a ligand, which nearly always has only one. In 189 reactions with no outer waters, ωB97M-V/def2-QZVPPD was 2.9 kJ/mol from the main method on average (4.2% of their free energies' mean size). In 189 reactions with no outer waters, ωB97M-V by Psi4 was 0.9 kJ/mol from the main method on average (1.3% of their free energies' mean size).", "runs": "The runs below include those on rival forms, whose warnings needn't apply to the forms that are used."}, "results": [{"model": "with 12 outer waters", "equation": "[Ge(C₂H₃O₂)(OH)₄]⁻ + C₂H₄O₂ ⇌ [Ge(C₂H₃O₂)₂(OH)₃]⁻ + H₂O", "known_error": "We found too few measured constants of this sort to check it. As a rough guide, this is the check of our binding constants. Against 553 binding constants that were measured, or follow from measured constants, ωB97M-V's values with 12 outer waters were 2.5 powers of ten off on average (50% of their mean size), with a mean error of +1.8.", "scatter": "Independent searches of one solute's outer waters scatter by about 6 kJ/mol, which here is a standard deviation of about 1.5 in the value.", "log₁₀ K of exchange": {"ωB97M-V": 1.0, "PBE0-D3(BJ)": 0.1, "r²SCAN-D4": 0.1, "CCSD(T)": 0.9}, "agreement": "The 4 methods agree in sign, and span 0.9, or 90% of ωB97M-V's value. They share the structures and the model of the water, whose errors aren't in that spread."}, {"model": "with no outer waters", "equation": "[Ge(C₂H₃O₂)(OH)₄]⁻ + C₂H₄O₂ ⇌ [Ge(C₂H₃O₂)₂(OH)₃]⁻ + H₂O", "known_error": "We found too few measured constants of this sort to check it. As a rough guide, this is the check of our binding constants. Against 553 binding constants that were measured, or follow from measured constants, ωB97M-V's values with no outer waters were 9.3 powers of ten off on average (185% of their mean size), with a mean error of +9.3.", "log₁₀ K of exchange": {"ωB97M-V": -0.3, "PBE0-D3(BJ)": -0.6, "r²SCAN-D4": -0.4, "LC-ωPBE-D3(BJ)": -0.4, "CCSD(T)": -0.4}, "agreement": "The 5 methods agree in sign, and span 0.3. They share the structures and the model of the water, whose errors aren't in that spread.", "in_another_continuum": {"ωB97M-V in C-PCM": -0.5}}], "free_energy's_parts_kJ_per_mol": {"ωB97M-V energy in a vacuum": -15.4, "ωB97M-V SMD solvation": -4.9, "B3LYP-D4 nuclear motion, with spin and symmetry": 22.0, "total with no outer waters": 1.7, "ωB97M-V change to the model with outer waters": -7.5, "total with 12 outer waters": -5.8}, "species": [{"species": "[Ge(C₂H₃O₂)(OH)₄]⁻", "spin": "singlet", "coordination_number": 5, "shape": "trigonal bipyramidal", "opposite_each_other": ["OH and carboxyl O of C₂H₃O₂"], "bonds_to_the_centre": [{"donor": "carboxyl O of C₂H₃O₂", "B3LYP-D4_lengths_Å": [2.149], "ωB97M-V_bond_orders": [0.33]}, {"donor": "OH", "B3LYP-D4_lengths_Å": [1.787, 1.806, 1.806, 1.834], "ωB97M-V_bond_orders": [0.76, 0.71, 0.71, 0.65]}], "ωB97M-V_charges_e": {"Ge": 1.71, "C₂H₃O₂": -0.65, "OH, on average": -0.52}, "most_positive_proton": {"on": "O", "ωB97M-V_charge_e": 0.402, "B3LYP-D4_bond_length_Å": 0.97}, "ωB97M-V_levels_eV": {"highest filled": -10.156, "lowest empty": 0.738}, "ωB97M-V_dipole_D": 8.48, "ωB97M-V_SMD_solvation_energy_kJ_per_mol": -271.8, "CCSD_T1_diagnostic": 0.0145, "B3LYP-D4_zero_point_energy_kJ_per_mol": 276.7, "symmetry_number": 3, "searched": {"relaxations by the learned potential": 352, "constitutions ranked by DFT": 18, "forms that DFT began to relax": 9}, "its_clusters_with_outer_waters": [{"hydrogen_bonds_given_to_the_outer_waters": 3, "hydrogen_bonds_taken_from_them": 6, "ωB97M-V_charge_on_them_e": -0.24, "B3LYP-D4_bonds_to_the_centre_Å": {"carboxyl O of C₂H₃O₂": [2.106], "OH": [1.791, 1.796, 1.805, 1.849]}, "ωB97M-V_chemical_potential_less_that_with_no_outer_waters_kJ_per_mol": 4.6}]}, {"species": "C₂H₄O₂", "spin": "singlet", "the_ligands'_movable_protons_are_on": {"carboxyl O": 1}, "most_positive_proton": {"on": "O", "ωB97M-V_charge_e": 0.427, "B3LYP-D4_bond_length_Å": 0.976}, "ωB97M-V_most_negative_donor's_charge_e": -0.61, "ωB97M-V_levels_eV": {"highest filled": -10.77, "lowest empty": 0.988}, "ωB97M-V_dipole_D": 2.73, "ωB97M-V_SMD_solvation_energy_kJ_per_mol": -27.4, "CCSD_T1_diagnostic": 0.0145, "B3LYP-D4_zero_point_energy_kJ_per_mol": 159.4, "symmetry_number": 1, "searched": {"relaxations by the learned potential": 132, "constitutions ranked by DFT": 1, "forms that DFT began to relax": 3}, "its_clusters_with_outer_waters": [{"hydrogen_bonds_given_to_the_outer_waters": 1, "hydrogen_bonds_taken_from_them": 2, "ωB97M-V_charge_on_them_e": 0.03, "ωB97M-V_chemical_potential_less_that_with_no_outer_waters_kJ_per_mol": 9.3}, {"hydrogen_bonds_given_to_the_outer_waters": 1, "hydrogen_bonds_taken_from_them": 3, "ωB97M-V_charge_on_them_e": -0.03, "ωB97M-V_chemical_potential_less_that_with_no_outer_waters_kJ_per_mol": 13.1}, {"hydrogen_bonds_given_to_the_outer_waters": 1, "hydrogen_bonds_taken_from_them": 2, "ωB97M-V_charge_on_them_e": 0.03, "ωB97M-V_chemical_potential_less_that_with_no_outer_waters_kJ_per_mol": 9.5}]}, {"species": "[Ge(C₂H₃O₂)₂(OH)₃]⁻", "spin": "singlet", "coordination_number": 5, "shape": "trigonal bipyramidal", "opposite_each_other": ["carboxyl O of C₂H₃O₂ and carboxyl O of C₂H₃O₂"], "bonds_to_the_centre": [{"donor": "carboxyl O of C₂H₃O₂", "B3LYP-D4_lengths_Å": [1.918, 2.029], "ωB97M-V_bond_orders": [0.49, 0.41]}, {"donor": "OH", "B3LYP-D4_lengths_Å": [1.785, 1.798, 1.798], "ωB97M-V_bond_orders": [0.77, 0.73, 0.73]}], "ωB97M-V_charges_e": {"Ge": 1.71, "C₂H₃O₂, on average": -0.61, "OH, on average": -0.5}, "most_positive_proton": {"on": "O", "ωB97M-V_charge_e": 0.406, "B3LYP-D4_bond_length_Å": 0.97}, "ωB97M-V_levels_eV": {"highest filled": -10.193, "lowest empty": 0.767}, "ωB97M-V_dipole_D": 7.09, "ωB97M-V_SMD_solvation_energy_kJ_per_mol": -273.4, "CCSD_T1_diagnostic": 0.015, "B3LYP-D4_zero_point_energy_kJ_per_mol": 376.6, "symmetry_number": 6, "searched": {"relaxations by the learned potential": 220, "constitutions ranked by DFT": 12, "forms that DFT began to relax": 8}, "B3LYP-D4_harmonic_wavenumbers_cm⁻¹": "34 47 50 70 76 87 102 153 166 186 194 242 256 272 277 290 320 326 364 512 543 611 616 627 670 671 687 693 716 936 937 950 961 1023 1025 1047 1048 1202 1318 1335 1384 1405 1412 1413 1424 1424 1606 1662 3046 3047 3128 3128 3166 3167 3326 3786 3793", "B3LYP-D4_atoms_Å": "Ge 0.000 0.000 0.000; O 2.134 0.653 2.490; C 1.939 -0.557 2.268; C 2.623 -1.626 3.083; O 1.150 -1.000 1.340; H 3.216 -2.269 2.413; H 3.273 -1.186 3.848; H 1.863 -2.264 3.559; O -1.211 0.757 -1.280; C -0.884 1.544 -2.276; C -2.064 1.985 -3.107; O 0.271 1.895 -2.522; H -1.746 2.652 -3.917; H -2.563 1.098 -3.529; H -2.796 2.497 -2.464; O -1.433 -0.791 0.743; O 0.514 1.605 0.589; O 0.880 -0.894 -1.288; H 1.564 -1.453 -0.886; H 1.150 1.466 1.335; H -1.151 -1.331 1.498", "forms_compared_with_outer_waters": {"about": "Each is from its own search, and as DFT left it. Their free energies are by ωB97M-V and the learned potential's vibrations, and are unsure by about 10 kJ/mol. ", "forms": [{"form": "[Ge(C₂H₃O₂)₂(OH)₃]⁻", "spin": "singlet", "shape": "trigonal bipyramidal", "donors": {"carboxyl O of C₂H₃O₂": 2, "OH": 3}, "free_energy_kJ_per_mol": 0}, {"form": "[Ge(C₂H₃O₂)₂(OH)₃(H₂O)]⁻", "spin": "singlet", "shape": "octahedral", "donors": {"carboxyl O of C₂H₃O₂": 2, "OH": 3, "H₂O": 1}, "free_energy_kJ_per_mol": 21}]}, "its_clusters_with_outer_waters": [{"hydrogen_bonds_given_to_the_outer_waters": 2, "hydrogen_bonds_taken_from_them": 7, "ωB97M-V_charge_on_them_e": -0.25, "B3LYP-D4_bonds_to_the_centre_Å": {"carboxyl O of C₂H₃O₂": [1.935, 1.984], "OH": [1.786, 1.795, 1.801]}, "ωB97M-V_chemical_potential_less_that_with_no_outer_waters_kJ_per_mol": -1.3}], "the_first_cluster's_B3LYP-D4_atoms_Å": "Ge 0.000 0.000 0.000; O 1.907 0.911 2.532; C 1.790 -0.317 2.371; C 2.437 -1.305 3.306; O 1.119 -0.853 1.398; H 3.104 -1.966 2.732; H 3.002 -0.793 4.093; H 1.657 -1.939 3.755; O -1.174 0.756 -1.340; C -0.960 1.107 -2.567; C -2.199 1.543 -3.306; O 0.156 1.083 -3.113; H -1.956 1.917 -4.308; H -2.881 0.683 -3.386; H -2.719 2.319 -2.726; O -1.492 -0.362 0.928; O 0.739 1.621 0.260; O 0.600 -1.222 -1.157; H 0.871 -2.064 -0.703; H 1.227 1.586 1.126; H -1.341 -0.771 1.823; O -1.518 -2.254 -2.641; H -2.240 -2.061 -1.997; H -0.734 -1.832 -2.221; O -1.240 3.573 0.112; H -0.495 2.930 0.179; H -1.040 4.257 0.768; O -3.258 1.776 0.913; H -2.656 1.001 0.997; H -2.652 2.491 0.614; O -0.885 -4.747 -1.833; H -0.889 -5.414 -2.534; H -1.131 -3.882 -2.263; O 2.531 1.944 -1.893; H 2.101 1.940 -1.014; H 1.802 1.601 -2.449; O 1.085 -3.699 -0.126; H 0.515 -4.177 -0.768; H 0.576 -3.753 0.713; O -3.323 -1.741 -0.567; H -4.003 -1.051 -0.744; H -2.664 -1.271 0.001; O -1.260 -1.570 3.327; H -2.141 -1.639 3.723; H -1.064 -2.472 2.969; O -4.886 0.541 -0.927; H -5.782 0.542 -0.557; H -4.344 1.070 -0.287; O -0.676 -3.907 2.066; H -1.450 -4.089 1.465; H -0.572 -4.707 2.603; O -2.670 -4.334 0.279; H -3.032 -3.462 0.007; H -2.112 -4.609 -0.482; O 0.548 1.883 -5.721; H 0.393 1.599 -4.789; H 1.511 1.898 -5.815"}], "run_times": ["a search by a learned potential (OrbMol-v2, with a cheap continuum), with single points and forces by B3LYP-D4 in C-PCM water in PySCF, 2 runs (19 atoms): 270 to 324 s each on 8 vCPUs (AMD EPYC, Intel Xeon).", "relaxation of the likeliest forms by B3LYP-D4 in C-PCM water, in PySCF, 3 runs (16 to 24 atoms): 207 to 898 s each on 8 vCPUs (AMD EPYC, Intel Xeon).", "a search by a learned potential (OrbMol-v2, with a cheap continuum), with single points by B3LYP-D4 in C-PCM water in PySCF, 2 runs (3 to 8 atoms): 18 to 58 s each on 8 vCPUs (AMD EPYC).", "relaxation of the likeliest forms by B3LYP-D4 in C-PCM water, in PySCF, 2 runs (3 to 8 atoms): 17 to 38 s each on 4 vCPUs (AMD EPYC).", "vibrations by B3LYP-D4 in C-PCM water, in PySCF, 2 runs (3 to 8 atoms): 5 to 56 s each on 4 vCPUs (AMD EPYC).", "def2-TZVPD single points in PySCF, in four functionals in SMD water, and in ωB97M-V also in C-PCM and a vacuum, 11 runs (3 to 21 atoms): 11 to 875 s each on 4 vCPUs (AMD EPYC).", "vibrations by B3LYP-D4 in C-PCM water, in PySCF, 2 runs (16 to 21 atoms): 230 to 704 s each on 16 vCPUs (AMD EPYC, Intel Xeon).", "a search for forms with more bound waters by a learned potential (OrbMol-v2, with a cheap continuum), with single points by B3LYP-D4 in C-PCM water in PySCF, 2 runs (19 to 24 atoms): 48 to 80 s each on 8 vCPUs (AMD EPYC, Intel Xeon).", "a search of outer waters by a learned potential (OrbMol-v2, with a cheap continuum), 6 runs (44 to 60 atoms): 580 to 1,300 s each on 32 vCPUs (AMD EPYC).", "relaxation with outer waters by B3LYP-D4 in C-PCM water, in PySCF, 6 runs (44 to 60 atoms): 288 to 1,838 s each on 16 vCPUs (AMD EPYC).", "vibrations with outer waters by B3LYP-D4 in C-PCM water, in PySCF, 8 runs (44 to 57 atoms): 1,165 to 2,397 s each on 32 vCPUs (AMD EPYC, Intel Xeon).", "def2-TZVPD single points in PySCF, in three functionals in SMD water (52 atoms): 954 s on 16 vCPUs (AMD EPYC).", "def2-TZVPD single points in PySCF, in three functionals in SMD water, 3 runs (44 atoms): 1,020 to 1,484 s each on 8 vCPUs (AMD EPYC, Intel Xeon).", "a search by a learned potential (OrbMol-v2, with a cheap continuum), with single points and forces by B3LYP-D4 in C-PCM water in PySCF (24 atoms): 368 s on 16 vCPUs (AMD EPYC).", "def2-TZVPD single points in PySCF, in three functionals in SMD water, 2 runs (57 to 60 atoms): 992 to 1,028 s each on 32 vCPUs (AMD EPYC)."]}